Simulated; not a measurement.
{"formula": "Y2RhPd", "space_group": "Fm-3m", "property": "plasma frequency and Fermi velocity", "method": {"name": "r²SCAN", "program": "The DFT code and BoltzTraP2 26.3.1", "known_error": "In our tests on 28 metals, its plasma frequencies missed the measured ones by 13% in the median and were mostly too high, most of all in the magnets Fe and FeSn, at 1.7 and 2.6 times the measured."}, "notes": ["BoltzTraP2 interpolated the bands from 220 irreducible k-points. The sums over the Fermi surface are at 300 K, without spin–orbit coupling. The plasma frequency is Drude's, unscreened. All electrons are taken to have one mean free path λ, which isn't calculated. Correlations that make electrons heavier are left out."], "structure": {"cell": {"a": 6.913}, "sites": [["Y", "8c", 0.25, 0.25, 0.25], ["Rh", "4a", 0, 0, 0], ["Pd", "4b", 0.5, 0.5, 0.5]], "relaxed_in": "r²SCAN", "starting_structure": "a calculated one from the Alexandria database"}, "values": {"plasma_frequency_eV": 5.75, "rms_fermi_velocity_1e5_m_per_s": 7.12, "resistivity_times_mean_free_path_1e-16_ohm_m2": 10.9}, "ground_state": {"method": "r²SCAN", "program": "dft", "energy_above_hull_meV_per_atom": 17, "magnetic_order": "none"}, "notes_on_the_results": {"notes": ["On their own k-mesh, these sums have 0.52 states per eV and atom at the Fermi level."]}, "run_times": {"this_property": ["r²SCAN single point with band energies, 5 runs (4 atoms, 8×8×8 k-mesh): from 6 s (bands at 45 k-points) to 11 s (bands at 320 k-points) on 4 vCPUs (AMD EPYC), summing to 42 s.", "BoltzTraP2, band interpolation and Boltzmann transport, 3 runs (4 atoms, 3 bands): from 8 s (45 irreducible k-points) to 9 s (104 irreducible k-points) on 4 vCPUs, summing to 25 s.", "Together these used 4.5 vCPU-minutes."]}}